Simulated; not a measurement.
{"formula": "Tc", "space_group": "P6_3/mmc", "property": "surface energy and work function", "of": {"face": "(0 0 0 1)", "termination": "Tc, with Tc at 2.19 Å beneath it as cut"}, "method": {"name": "r²SCAN on a slab", "program": "dft", "known_error": "In our r²SCAN tests, work functions were 0.2 eV too low on average and up to 0.7 (37 faces of 16 crystals), and five elements' mean surface energies within 21% of measurement; compounds' are untested."}, "notes": ["The surface stress is rough: in our test on one face of a metal, it went from 0.8 to 1.9 N/m with the mesh and the thickness.", "The cut breaks 46.3 Tc–Tc (2.70 Å) bonds per nm², for the two new faces together.", "The slab is bare and stoichiometric. A learned potential (PET-OMat) chose its cut and starting positions, from which r²SCAN relaxed it. A reconstruction may have been missed, and no other thickness was tried."], "values": {"surface_energy_J_per_m2": 2.34, "work_function_eV": 4.67, "tensile_surface_stress_averaged_over_directions_N_per_m": 2.8, "outer_atoms_move_out_from_slab_middle_A": {"Tc": -0.06}}, "measured": ["Measured on Tc (P63/mmc): work function 4.58 eV (polycrystal)."], "structure": {"cell": {"a": 2.736, "c": 4.38}, "sites": [["Tc", "2c", "1/3", "2/3", 0.25]], "relaxed_in": "r²SCAN", "starting_structure": "a measured one from the Crystallography Open Database", "slab": {"atoms": 8, "thickness_A": 17.5, "surface_cell": {"a": 2.74, "b": 2.74, "gamma": 120.0}}}, "ground_state": {"method": "r²SCAN", "program": "dft", "energy_above_hull_meV_per_atom": 0, "magnetic_order": "none"}, "run_times": {"this_property": ["The learned potential PET-OMat, first guess at the structure, which DFT may not use (2 atoms): 7 s on 4 vCPUs (AMD EPYC).", "The learned potential PET-OMat, screening and relaxations of candidate slabs, 3 runs (at most 112 atoms): from 21 s (1 face) to 61 s (12 faces) on 16 vCPUs, summing to 1.7 min.", "r²SCAN relaxation in a fixed cell (8 atoms, 196 k-points, cell with vacuum, 4 steps): 24 s on 4 vCPUs (AMD EPYC).", "r²SCAN relaxation in a fixed cell, 2 runs (14 atoms, cell with vacuum): 32 s (126 k-points, 5 steps) and 39 s (98 k-points, 7 steps) on 16 vCPUs (Intel Xeon).", "r²SCAN single point, 4 runs: from 10 s (2 atoms, 6,000 k-points) to 65 s (2 atoms, 7,040 k-points) on 4 vCPUs (Intel Xeon), summing to 2.2 min.", "r²SCAN single point, 2 runs (14 atoms, cell with vacuum): 13 s (260 k-points) and 31 s (220 k-points) on 16 vCPUs.", "Together these used 69 vCPU-minutes.", "These runs were for 3 cuts of its faces together."]}}